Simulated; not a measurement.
{"step": "SiBrI2* → SiBrI* + I*", "face": "Mo₅Si₃(110)", "about": "Part of a network of reactions for the thermal atomic layer deposition of Mo5Si3 on itself. The slab was cut from the crystal at rev-vdW-DF2's lattice (a = 9.661, c = 4.905 Å), and is 6.8 Å thick, with its lowest 39% of atoms held and Si outermost. In rev-vdW-DF2 it had the lowest surface energy of 18 endings of 3 low-index faces that aren't polar, each in its smallest cell, at chemical potentials midway between those of the film's equilibria with its two neighbouring solids. In rev-vdW-DF2's tests of this slab with Cl, CO and an adatom, a finer k-mesh than the energies' moved an energy of adsorption by up to 0.01 eV (0.7%), a wider cell (where the site was the same) by 0.010 eV (0.5%), and more held layers by 0.11 eV (5.8%), where the percentages are of those energies' mean size.", "method": "Plane-wave PAW DFT in our DFT code. rev-vdW-DF2 made the structures and vibrations, from starts that learned potentials proposed, and r²SCAN+rVV10, optB88-vdW and RPBE are single points on those structures. optB88-vdW is close kin to rev-vdW-DF2, so their agreement shows little, and RPBE has no dispersion, so it binds large fragments too weakly. A star marks what is adsorbed. Each fragment is alone in its cell on a clean face, where a film that grows is crowded and rough. Energies are electronic, with no zero-point energy unless they say so. The slab is Mo30Si24, with its lowest 21 atoms held, in a cell of 1.01 nm² by 22.5 Å, with a dipole correction. Its k-mesh is 2×2 shifted for structures and 3×3 for energies, which are extrapolated from a Gaussian smearing of 0.2 eV. Each energy had a search for lower electronic states. rev-vdW-DF2's also tested for a magnet, and the other methods have spin only where it found one. Wavenumbers are with the slab held still, so by the reduced mass the stretch of a bond to one of its atoms is too low, by up to about half where that atom is much the lighter. Reactants and products are each at their lowest found, and apart, from runs that aren't among those timed here. Atoms count as bonded within 1.22 times the sum of their covalent radii plus 0.1 Å, and hollows of different stacking aren't told apart.", "search": "The learned potential PET-MAD began 18 scans and 40 guesses with the bonds half made, and refined the lowest, which it also tried at 24 other places. Another learned potential climbed from 32 copies of the lowest tops. DFT tried 3 of the lowest paths, and a lower one may exist. Moves between sites and conformers are taken to be faster than the step. One calculator jumped between all these structures, which is the likely cause of any warning on its trajectory's energy.", "known_errors": ["Against 15 barriers of small molecules on Ru, Rh, Ir and NiAl, derived from measurements (three are those of functionals that match molecular beams, one of them RPBE), the mean absolute error was 0.41 eV (46% of the mean size) in rev-vdW-DF2, 0.50 (55%) in r²SCAN+rVV10, 0.35 (39%) in optB88-vdW and 0.16 (18%) in RPBE. On average rev-vdW-DF2 put the 7 from the gas 0.56 eV (77%) too low, the 5 splittings on the surface 0.29 eV (31%) too low and the 3 recombinations 0.28 eV (22%) too high. In rev-vdW-DF2, 29 differences between them of over 0.2 eV (0.87 on average) were 58% off, and 86% had the right sign. So rev-vdW-DF2 missed our pass mark (0.2 eV and 25%, with differences under 50% off and 85% right in sign). RPBE met it. Trends between faces are barely tested. No measured case had a halogen, a precursor or a large ligand, or was on Mo or a silicide.", "A random 162 steps were searched again on PET-MAD alone, about three times as hard and from another seed. In rev-vdW-DF2 its top was over 0.1 eV lower (about 14% of a typical barrier) in 24, and that much higher in 11. Only 10 of the lower ones were converged saddles that lead to the products, and those were at most 0.5 eV lower.", "As a test of the program alone, VASP made r²SCAN+rVV10 single points on the same structures for 1099 steps of smaller fragments without spin. Its barriers differed from our DFT code's by a mean 0.004 eV (0.6% of their mean size), and by at most 0.03."], "outcome": "The top is a saddle that was converged on DFT's forces, with a negative curvature along its mode. DFT relaxations from its two sides gave the structures before and after it. Those could stop at 0.05 eV/Å, so either may be a shelf and no true minimum. The saddle's mode hardly changes the reacting Si–I distance, so it's mainly another motion, such as a turn, a slide or an approach to the slab.", "top_above_the_reactants_eV": {"rev-vdW-DF2": 0.11, "r²SCAN+rVV10": 0.16, "optB88-vdW": 0.12, "RPBE": 0.13, "range": "0.05 eV, 38% of their mean size (0.05 eV without RPBE)"}, "reaction_energy_eV": {"rev-vdW-DF2": -0.93, "r²SCAN+rVV10": -1.17, "optB88-vdW": -1.01, "RPBE": -1.34, "range": "0.41 eV, 37% of their mean size (0.24 eV without RPBE)", "signs": "agree"}, "rates": {"about": "By transition-state theory, at kT/h over the highest in free energy of the top and the two sides, with no tunnelling, diffusion or count of equivalent paths. Where two fragments meet, a constant is per site, and is to be multiplied by both coverages. The adsorbate's atoms vibrate harmonically on a rigid slab, with imaginary modes and those under 50 cm⁻¹ raised to that, which understates the entropy of what is loosely bound.", "°C": [200, 300, 400], "forward": {"rev-vdW-DF2_zero_point_change_to_the_top_eV": -0.01, "rev-vdW-DF2_prefactor_over_the_top_at_300_°C_per_s": "4.6e+12", "log10_rate_constant_per_s": {"rev-vdW-DF2": [11.6, 11.8, 12.0], "r²SCAN+rVV10": [11.1, 11.4, 11.6], "optB88-vdW": [11.5, 11.7, 11.9], "RPBE": [11.4, 11.7, 11.8], "range": [0.5, 0.4, 0.4], "range_without_RPBE": [0.5, 0.4, 0.4]}}, "backward": {"rev-vdW-DF2_zero_point_change_to_the_top_eV": -0.03, "rev-vdW-DF2_prefactor_over_the_top_at_300_°C_per_s": "3.7e+12", "log10_rate_constant_per_s": {"rev-vdW-DF2": [1.8, 3.7, 5.0], "r²SCAN+rVV10": [-1.3, 1.1, 2.9], "optB88-vdW": [0.8, 2.9, 4.4], "RPBE": [-2.8, -0.1, 1.8], "range": [4.6, 3.8, 3.2], "range_without_RPBE": [3.1, 2.6, 2.1]}}}, "in_rev-vdW-DF2": {"apart": {"SiBrI2*": "Si to 1 Si; I to 2 Mo (×2)", "SiBrI*": "Si to 2 Mo", "I*": "I to 2 Mo"}, "along_the_path": {"before": {"eV_against_the_top_on_the_structures_mesh": -0.04, "parting_Si2–I3_Å": 2.91, "bonded": "Br to 2 Mo; Si to 1 Si; I to 2 Mo"}, "top": {"eV_against_the_top_on_the_structures_mesh": 0.0, "parting_Si2–I3_Å": 2.99, "bonded": "Br to 2 Mo; Si to 1 Si; I to 2 Mo; I to 1 Si"}, "after": {"eV_against_the_top_on_the_structures_mesh": -1.08, "parting_Si2–I3_Å": 3.37, "bonded": "Br to 2 Mo; Si to 3 Mo and 3 Si; I to 2 Mo; I to 1 Si"}}, "at_the_top": {"bonds_to_the_slab_Å": {"Br1–Mo(s)": [2.64, 2.66], "Si2–Si(s)": [2.43], "I3–Mo(s)": [2.81, 2.83], "I4–Si(s)": [3.11]}, "own_bonds_Å": {"Br1–Si2": 2.77, "Si2–I3": 2.99, "Si2–I4": 2.93}, "bader_charge_e": -0.66, "bader_charges_e": {"Br1": -0.45, "Si2": 0.45, "I3": -0.3, "I4": -0.35}, "work_function_eV": {"clean": 4.92, "with_it": 4.83}, "d_band_centre_of_the_bonded_atoms_when_clean_eV": -0.32, "largest_move_of_a_slab_atom_Å": 0.17, "wavenumbers_cm-1": "101i 36 42 69 76 87 90 101 113 124 161 262", "structure_Å": "Br1 0.00 0.00 1.33; Si2 -2.40 1.38 1.40; I3 -4.12 3.83 1.52; I4 -0.55 3.32 2.59; Mo(s) 0.73 1.19 -0.94; Mo(s) -1.11 -0.77 -0.94; Si(s) -2.01 1.94 -0.93; Mo(s) -2.93 4.61 -0.92; Mo(s) -4.77 2.61 -0.93; Si(s) 1.21 3.56 0.03"}}, "notes": ["Past the top further bonds part, to give Br* + 2 I* + Si*, so the path doesn't end at the equation's products, and any backward rate follows only from detailed balance."], "run_times": ["a search for a fragment's poses with the learned potential PET-MAD (58 atoms): 300 s on 16 vCPUs (AMD EPYC).", "a search for a step's saddles with the learned potential PET-MAD (58 atoms): 372 s on 16 vCPUs (AMD EPYC).", "rev-vdW-DF2 search for a saddle and its ends in our DFT code, with the learned potential PET-MAD choosing the steps, 2 runs (58 atoms): 209 to 431 s each on 16 vCPUs (AMD EPYC).", "rev-vdW-DF2 relaxation of a slab in our DFT code (54 atoms): 20 s on 16 vCPUs (AMD EPYC).", "rev-vdW-DF2 single point on a slab in our DFT code, with a search for lower electronic states, 3 runs (54 to 58 atoms): 14 to 343 s each on 16 vCPUs (AMD EPYC, Intel Xeon).", "r²SCAN+rVV10 single point on a slab in our DFT code, with a search for lower electronic states, 2 runs (54 to 58 atoms): 68 to 105 s each on 16 vCPUs (AMD EPYC, Intel Xeon).", "optB88-vdW single point on a slab in our DFT code, with a search for lower electronic states, 2 runs (54 to 58 atoms): 19 to 29 s each on 16 vCPUs (AMD EPYC, Intel Xeon).", "RPBE single point on a slab in our DFT code, with a search for lower electronic states, 2 runs (54 to 58 atoms): 16 to 40 s each on 16 vCPUs (AMD EPYC, Intel Xeon).", "searches for saddles and their ends with a learned potential, and not DFT (58 atoms): 12 s on one shared H100.", "rev-vdW-DF2 force constants of an adsorbate by finite differences in our DFT code (58 atoms): 236 s on 16 vCPUs (AMD EPYC)."]}